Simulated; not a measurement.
{"formula": "TlAg2InCl6", "space_group": "R3", "property": "electric field gradients and quadrupole couplings", "method": {"name": "r²SCAN+rVV10", "program": "dft", "known_error": "In our tests on 74 crystals, 83 quadrupole couplings of various elements lay typically 10% from the measured ones, and within 25% four times in five, though small ones can be far off."}, "notes": ["The gradients are for atoms at rest. Vzz is the tensor's principal value of largest size. A coupling is the size of eQVzz/h, for the isotope's tabulated quadrupole moment Q (Stone, IAEA, INDC(NDS)-0833, 2021). A site's number counts its element's sites in the structure's order.", "Spin–orbit coupling is left out, which can move the gradients at and beside Tl and In. In our tests it moved some heavy elements' by next to nothing, and Bi's in Bi₂Se₃ by over half.", "We haven't compared a gradient at Tl with measurement, so the known error doesn't cover it.", "The remaining notes are on the crystal's structure and ground state.", "r²SCAN+rVV10 puts Cu's and Ag's filled d levels too high, so such a compound's gap is typically 1 to 2 eV too narrow, and can close."], "caution": "Some of these results are doubtful; see the notes after them.", "values": {"sites": {"Tl": {"Vzz_1e21_V_per_m2": 3.93, "asymmetry": 0.0}, "Ag1": {"Vzz_1e21_V_per_m2": 1.91, "asymmetry": 0.0}, "Ag2": {"Vzz_1e21_V_per_m2": -1.4, "asymmetry": 0.0}, "In": {"Vzz_1e21_V_per_m2": -0.35, "asymmetry": 0.0, "isotope": "115In", "quadrupole_coupling_size_MHz": 6.51, "highest_NQR_line_MHz": 1.09}, "Cl1": {"Vzz_1e21_V_per_m2": 11.4, "asymmetry": 0.79, "Vzz_axis": "towards a neighbouring In", "isotope": "35Cl", "quadrupole_coupling_size_MHz": 22.5, "highest_NQR_line_MHz": 12.3}, "Cl2": {"Vzz_1e21_V_per_m2": 7.72, "asymmetry": 0.92, "Vzz_axis": "towards a neighbouring In", "isotope": "35Cl", "quadrupole_coupling_size_MHz": 15.3, "highest_NQR_line_MHz": 8.63}}}, "structure": {"cell": {"a": 6.854, "c": 19.068}, "sites": [["Tl", "3a", 0, 0, 0], ["Ag", "3a", 0, 0, 0.1824], ["Ag", "3a", 0, 0, 0.7113], ["In", "3a", 0, 0, 0.5227], ["Cl", "9b", 0.0138, 0.3159, 0.4499], ["Cl", "9b", 0.0833, 0.7361, 0.2717]], "relaxed_in": "r²SCAN+rVV10", "starting_structure": "a calculated one from the Alexandria database"}, "ground_state": {"method": "r²SCAN+rVV10", "program": "dft", "energy_above_hull_meV_per_atom": 36, "magnetic_order": "none"}, "notes_on_the_results": {"notes": ["By Löwdin's projections, Cl1's p orbital along the axis of Vzz holds 1.70 electrons, and the two across it 1.90 each on average; Cl2's p orbital along the axis of Vzz holds 1.71 electrons, and the two across it 1.88 each on average. These counts move charge from anions to cations, so they compare only between sites with like neighbours, and to about 0.03 electron. In our tests such counts followed large changes of a gradient, but not always those of about 10%.", "Where the asymmetry is near 1, Vzz's sign and axis say little."]}, "run_times": {"this_property": ["r²SCAN+rVV10 single point with electric field gradients (10 atoms, 196 k-points): 50 s on 4 vCPUs (Intel Xeon).", "r²SCAN+rVV10 single point (10 atoms, 196 k-points): 58 s on 4 vCPUs (Intel Xeon).", "Together these used 7.2 vCPU-minutes."]}}